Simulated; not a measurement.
{"property": "capture of carriers at a defect's level", "host": "germanium", "formula": "Ge", "space_group": "Fd-3m", "defect": "P on a site of Ge next to a vacancy of Ge", "symbol": "P_Ge–v_Ge", "level": "(-1/-2)", "series": ["Capture at the levels of P_Ge–v_Ge in germanium", "Capture at the (-1/-2) level of P_Ge in germanium, alone and with a neighbouring defect", "Capture at the (-1/-2) level of v_Ge in germanium, alone and with a neighbouring defect"], "method": "Every value is calculated by DFT, and not measured, in our plane-wave PAW DFT code. Each is under its method's name: the screened hybrid HSE06; DD-r²SCAN, which is r²SCAN with a share of 1/ε∞ = 0.065 of unscreened exact exchange; the middle-range hybrid HISS; or plain r²SCAN, whose gap is too narrow. The cell has 216 sites, on the measured lattice (at 298 K, doi:10.1107/S0021889875010965), with a shifted 2×2×2 k-mesh and smooth cutoffs centred on 360 eV (HSE06 and HISS) and 390 eV (DD-r²SCAN and r²SCAN). The defect's runs and the band edges take large frozen cores for Ge. Each charge's start came from a search of many sites, shapes and spins in r²SCAN and HSE06, on an earlier build. HSE06 relaxed those starts. To find two states that a downhill path joins, one charge's structure is then given the other charge and relaxed. Each method relaxed both states at those spins, and followed each along the line through the minima, with closed shells kept unpolarised. Lower electronic states were searched for at both minima's structures, and not at the other points. The points take a looser SCF tolerance than the default, which moved a test's energy by under 0.2 meV. Where the carrier leaves its orbital on the defect, the difference of the two curves is extended as a straight line. Levels have Kumagai and Oba's correction (Phys. Rev. B 89, 195205), and count from that method's own band edges. Cross-sections follow Alkauskas, Yan and Van de Walle (Phys. Rev. B 90, 075202), on each method's anharmonic curves. All take HSE06's electron–phonon coupling with the bands within 26 meV of the edge, uncorrected for the cell's charge, and a point charge's Sommerfeld factor at HSE06's harmonic mean mass. That analysis is by our own code. There is no spin–orbit coupling, dispersion term, vibrational entropy or narrowing of the gap by vibrations.", "lab_check": {"result": "This kind missed most of the marks that were set before it was compared with measurements. Only its levels passed. The figures are HSE06's, mostly for Si, Ge and GaN, and no gate oxide or silicon nitride was checked.", "levels": "Passed in HSE06 and DD-r²SCAN, and missed in the other two. 55 of 57 were found, and missed by 0.13 eV on average (10% of the gap), and by up to 0.67. DD-r²SCAN's missed by 0.13, HISS's by 0.18 and r²SCAN's by 0.28. Differences within a host missed by 0.14 eV, which is 90% of their mean size, though those over 0.2 eV had the right sign in 93% of pairs. The only three in oxides (Ga₂O₃ and ZnO) were all about 0.4 eV too shallow (34 to 71% of their depth). HSE06's gaps of GaN and AlN are 8% too narrow, and the other hybrids' 5 to 16% too wide. Oxides' gaps may be further off.", "relaxation_energies": "Missed. 20 were too large by 0.17 eV on average (53% of the measured mean), as an offset and not a factor, and the other hybrids' were larger still. In GaN about 0.07 eV of that comes from how the measured ones are defined. Changes within a host were good to 28%, and those over 0.1 eV had the right sign in 96% of pairs. Ten phonon energies were 37% too low, largely as they leave out the ions beyond the cell.", "light": "Missed. All 16 energies were too low, by 0.45 eV on average (17%; DD-r²SCAN's missed by 12% and HISS's by 11%) and by up to 1.3 in ZnO, though changes over 0.2 eV within a host all had the right sign. Ten widths in GaN were within 11% on average, but their order was unreliable.", "cross_sections": "Missed badly. 30 of 44 got a value. The 16 that release under three times their relaxation energy were off by a median factor of 10, and by up to 10⁵. The other 14 were off by a median factor of about 6,000, and by up to 10¹⁰ or more, nearly all too low, as were all 7 at attractive centres.", "barriers": "Missed. The cross-sections' own had a value for only 11, which missed by 0.02 eV on average, or as much as their size. Of the 16 classical barriers on the curves, 8 were under 0.1 eV, and the rest were 0.12 to 2.3 eV. So a high barrier or a small cross-section here doesn't show that the real capture is slow."}, "known_error": "A random sample, of 69 levels of 25 defects, was repeated in HSE06 in a cell about twice as large, at one k-point. In gaps over 2 eV the levels moved by 0.3% of the gap on average, the relaxation energies by 1.5% of their mean and the barriers by 5% of theirs. In narrower gaps those were 1.3%, 7% and 27%, the last mostly in a few cases. Cross-sections typically moved under twofold, but at worst by over 10⁵ (in Ge). By the later, fuller set of those repeats, about one in nine distances between the minima, and one in seven Huang–Rhys factors, moved by 10% or more. Searching 26 crossings in all coordinates changed their barriers by about 20% of their mean, and lowered 5 by over 0.1 eV. In a small cell, VASP's HSE06 repeated 172 sums of the two relaxation energies to 0.3% of their mean in the wider gaps, and to 0.5% in the narrower. In one more it ended in another electronic state, and was 55% higher. A barrier that rests on an extended curve is rough. Searching 61 defects again, with three times the random moves, found a lower state at 7 of their 183 stable charges (4%).", "definitions": "Q is the mass-weighted distance along the straight line from the higher charge's minimum (x = 0) to the lower's (x = 1). A charge's relaxation energy is its energy at the other's structure above its own minimum. Its phonon energy is from the cell's curvature along Q about that minimum, and its Huang–Rhys factor counts the phonons in its relaxation. A barrier on the curves is the least classical energy at which the two states meet, with the carrier at its band's edge. Tunnelling or a crossing off the line can make a real activation energy far lower, and a repulsive centre's field adds to it. Marcus's is (released − λ)²/4λ, for the mean relaxation energy λ, where the two are within twofold. A capture is inverted if it releases more than the final charge's relaxation energy. Light's energies are vertical ones, between the level and that band's edge. They're given where they lie in the gap and both charges keep the carrier on the defect, and don't show that it glows. A width is at half height, for a Gaussian. It takes one vibration along the line for all those in the cell, and so is narrower than they would give wherever soft and stiff ones both take part. A cross-section is for direct capture by many phonons alone, into one final structure, and is the coefficient over √(3kT/m), with the density-of-states mass. It leaves out capture through excited or hydrogen-like states, other vibrations, Auger capture and light, so a real one can be far larger. The carrier is taken to be in its band, though many oxides trap holes by themselves. A host's atom between the sites, with an empty site beside it, has sometimes just swung aside by about 1 Å, with its bonds whole. A small v is a vacancy.", "notes_with_values_in_HSE06_unless_they_name_another_method": ["Some of these results are doubtful; see the notes after them."], "band_gap_eV": {"HSE06": 0.79, "DD-r²SCAN": 0.7, "HISS": 1.06, "r²SCAN": 0.45}, "level_above_valence_band_eV": {"HSE06": 0.42, "DD-r²SCAN": 0.36, "HISS": 0.56}, "distance_between_the_minima_u½Å": {"HSE06": 2.73, "DD-r²SCAN": 1.75, "HISS": 2.99}, "longest_move_of_an_atom_Å": {"HSE06": 0.12, "DD-r²SCAN": 0.08, "HISS": 0.14}, "states": [{"charge": -1, "net_spin_μB": 0, "structure_in_HSE06": "One P lies on a 4-fold site of Ge, with 3 Ge at 2.37 to 2.38 Å. A 4-fold site of Ge is empty, 2.36 Å from the P.", "relaxation_energy_eV": {"HSE06": 0.06, "DD-r²SCAN": 0.03, "HISS": 0.1}, "phonon_energy_meV": {"HSE06": 9, "DD-r²SCAN": 9, "HISS": 10}, "Huang_Rhys_factor": {"HSE06": 6.5, "DD-r²SCAN": 3.2, "HISS": 9.5}}, {"charge": -2, "net_spin_μB": 1, "structure_in_HSE06": "One P lies on a 4-fold site of Ge, with 3 Ge at 2.38 Å. A 4-fold site of Ge is empty, 2.34 Å from the P.", "relaxation_energy_eV": {"HSE06": 0.09, "DD-r²SCAN": 0.04, "HISS": 0.12}, "phonon_energy_meV": {"HSE06": 9, "DD-r²SCAN": 10, "HISS": 11}, "Huang_Rhys_factor": {"HSE06": 10.0, "DD-r²SCAN": 4.2, "HISS": 12.0}}], "electron_capture": {"reaction": "P_Ge–v_Ge(-1) + e⁻ → P_Ge–v_Ge(-2)", "centre": "repulsive", "energy_released_eV": {"HSE06": 0.38, "DD-r²SCAN": 0.34, "HISS": 0.5}, "barrier_rests_on_an_extended_curve_in": "DD-r²SCAN", "barrier_on_the_curves_eV": {"HSE06": 0.18, "DD-r²SCAN": "0.3 to 0.4, by where the extension begins", "HISS": 0.28}, "Marcus's_barrier_eV": {"HSE06": 0.32, "DD-r²SCAN": 0.64, "HISS": 0.35}, "emitted_light_eV": {"HSE06": 0.29, "DD-r²SCAN": 0.3, "HISS": 0.38}, "its_width_at_0_K_eV": {"HSE06": 0.08, "DD-r²SCAN": 0.06, "HISS": 0.09}, "absorbed_light_that_frees_the_carrier_eV": {"HSE06": 0.43, "DD-r²SCAN": 0.37, "HISS": 0.6}, "doubts_on_the_cross_section": "In HSE06 the capture releases over three times its relaxation energy, where one vibration gives far too little, and other routes usually take over.", "direct_multiphonon_cross_section_at_300_K_cm²": {"HSE06": 2.8e-18, "HISS": 1.2e-19}, "its_range_among_the_hybrids_in_decades": 1.4, "in_HSE06": {"coupling_eV_per_u½Å": 0.0055, "coupling_taken_at": "P_Ge–v_Ge(-2)", "Sommerfeld_factor_at_300_K": 0.17, "coefficient_at_300_K_cm³_per_s": 7e-11, "cross_section_cm²": {"150 K": 1.9e-20, "450 K": 2e-17}, "its_activation_energy_near_300_K_eV": 0.15}}, "hole_capture": {"reaction": "P_Ge–v_Ge(-2) + h⁺ → P_Ge–v_Ge(-1)", "centre": "attractive", "energy_released_eV": {"HSE06": 0.42, "DD-r²SCAN": 0.36, "HISS": 0.56}, "barrier_on_the_curves_eV": {"HSE06": "not found, as the level stops moving", "DD-r²SCAN": "not found, as the level stops moving", "HISS": "not found, as the level stops moving"}, "Marcus's_barrier_eV": {"HSE06": 0.4, "DD-r²SCAN": 0.75, "HISS": 0.46}, "emitted_light_eV": {"HSE06": 0.36, "DD-r²SCAN": 0.33, "HISS": 0.46}, "its_width_at_0_K_eV": {"HSE06": 0.04, "DD-r²SCAN": 0.04, "HISS": 0.06}, "absorbed_light_that_frees_the_carrier_eV": {"HSE06": 0.5, "DD-r²SCAN": 0.41, "HISS": 0.69}, "no_cross_section": "The curves give none."}, "agreement_between_methods": {"the_level_lies": {"in the gap's upper half": "HSE06, DD-r²SCAN and HISS"}, "the_electron's_capture_is": {"inverted": "HSE06, DD-r²SCAN and HISS"}, "the_hole's_capture_is": {"inverted": "HSE06, DD-r²SCAN and HISS"}, "range_of_λ_among_the_hybrids_as_percent_of_its_mean": 102}, "atoms_in_HSE06": {"orbital_that_takes_the_carrier": "By Löwdin's projections at x = 0.5 and one k-point, which can make like atoms differ, it has 20% on Ge1 (mostly p), 7% on Ge2 (mostly p) and 6% on Ge8 (mostly p), and 24% on the half of the atoms that is furthest from the defect.", "bonds_and_near_distances_that_change_most_Å_from_-1_to_-2": ["Ge2–Ge1 2.967 → 3.087", "Ge2–Ge3 3.334 → 3.241", "Ge1–Ge3 3.329 → 3.241", "Ge1–Ge7 2.590 → 2.544", "Ge2–Ge8 2.590 → 2.544", "Ge7–Ge9 2.530 → 2.492", "Ge10–Ge8 2.529 → 2.492", "Ge9–Ge11 2.494 → 2.472", "Ge10–Ge12 2.494 → 2.472"], "shortest_distances_between_a_vacancy's_neighbours_Å": ["Ge–Ge 2.97 → 3.09 (4.00 in the perfect crystal)", "Ge–Ge 3.33 → 3.24 (4.00 in the perfect crystal)", "Ge–Ge 3.33 → 3.24 (4.00 in the perfect crystal)", "Ge–P 3.60 → 3.55 (4.00 in the perfect crystal)", "Ge–P 3.65 → 3.58 (4.00 in the perfect crystal)", "Ge–P 3.65 → 3.58 (4.00 in the perfect crystal)"], "columns": "atom | place at x = 0, in Å from the defect's middle | move to x = 1, in Å | moments at x = 0 and 1, in μB", "nearest_atoms": ["P1 | -0.68 0.68 0.68 | 0.01 -0.01 -0.01 | 0.00 0.01", "Ge1 | -0.35 -2.03 -1.75 | -0.04 0.11 -0.04 | 0.00 0.15", "Ge2 | 1.75 -2.03 0.35 | 0.04 0.11 0.04 | 0.00 0.15", "Ge3 | 1.86 0.46 -1.86 | -0.02 -0.03 0.03 | 0.00 0.03", "Ge4 | -2.11 -0.56 2.11 | 0.01 -0.01 -0.01 | 0.00 0.00", "Ge5 | 0.56 2.13 2.09 | 0.01 -0.02 0.00 | 0.00 0.00", "Ge6 | -2.09 2.13 -0.56 | 0.00 -0.02 -0.01 | 0.00 0.00", "Ge7 | -1.93 -0.70 -3.31 | -0.06 -0.03 -0.06 | 0.00 0.06", "Ge8 | 3.31 -0.70 1.93 | 0.06 -0.03 0.06 | 0.00 0.06", "Ge9 | -3.44 -2.07 -4.81 | -0.04 0.00 -0.04 | 0.00 0.03", "Ge10 | 4.81 -2.07 3.44 | 0.04 0.00 0.04 | 0.00 0.03", "Ge11 | -4.91 -0.68 -6.28 | -0.03 0.00 -0.03 | 0.00 0.02", "Ge12 | 6.28 -0.68 4.91 | 0.03 0.00 0.03 | 0.00 0.02"]}, "curves_in_HSE06": {"columns": "x | Q in u½Å | the cell's energy in eV above its own minimum, of P_Ge–v_Ge(-1) | of P_Ge–v_Ge(-2). Brackets mark a point that the curve leaves out, as one charge's electrons are changing their state there or before it, and a dash one that wasn't obtained.", "points": ["-5.08 | -13.86 | 2.618 | –", "-3.82 | -10.44 | 1.412 | (2.008)", "-2.61 | -7.13 | 0.622 | (1.179)", "-1.46 | -3.98 | 0.179 | 0.556", "0.00 | 0.00 | 0.000 | 0.087", "0.25 | 0.68 | 0.005 | 0.048", "0.50 | 1.36 | 0.017 | 0.021", "0.75 | 2.05 | 0.035 | 0.005", "1.00 | 2.73 | 0.058 | 0.000", "2.30 | 6.29 | 0.212 | 0.077", "4.71 | 12.84 | (1.083) | 0.910", "5.41 | 14.78 | – | 1.406", "6.69 | 18.27 | – | 2.589"]}, "host_crystal": {"primitive_cell_Å": ["0.0000 2.8289 -2.8289", "-2.8285 -2.8288 0.0000", "0.0000 2.8289 2.8289"], "supercell_matrix": [[3, 6, 3], [3, 0, 3], [3, 0, -3]], "nearest_image_Å": 17, "means_over_directions_in_HSE06": {"optical_permittivity": 15.36, "static_permittivity": 15.4}, "masses_of_one_band_and_valley_in_HSE06": {"electron": {"density_of_states": 0.21, "harmonic_mean": 0.12}, "hole": {"density_of_states": 0.39, "harmonic_mean": 0.077}}}, "notes_on_the_results": {"notes_with_values_in_HSE06_unless_they_name_another_method": ["In the search for starts P_Ge–v_Ge(-1) had another spin within 0.1 eV, so its spin is undecided.", "In HSE06, DD-r²SCAN and HISS the level stops moving along the line before it reaches the valence band. An excited state, which an extended curve may follow, or other motions could still take it there, so this doesn't show that holes are captured slowly.", "In HSE06 and DD-r²SCAN part of the carrier's orbital lies far from the defect's middle, so its values may depend on the cell's size.", "In r²SCAN a carrier spread over the cell on relaxing, so there are no values."]}, "run_times": ["HSE06 relaxation and search for lower electronic states in our DFT code, 3 runs (215 atoms): 34 to 44 s each on one H100.", "HSE06 in our DFT code: both charges' relaxations, the points of both curves, and the searches for lower electronic states (215 atoms): 346 s on one H100.", "HSE06 relaxation of the perfect supercell, and band edges in the primitive cell, in our DFT code (216 atoms): 15 s on one H100.", "HSE06 electron–phonon couplings with the band edges in our DFT code (215 atoms): 267 s on one H100.", "DD-r²SCAN in our DFT code: both charges' relaxations, the points of both curves, and the searches for lower electronic states (215 atoms): 586 s on one H100.", "DD-r²SCAN relaxation of the perfect supercell, and band edges in the primitive cell, in our DFT code (216 atoms): 21 s on one H200.", "HISS in our DFT code: both charges' relaxations, the points of both curves, and the searches for lower electronic states (215 atoms): 374 s on one H100.", "HISS relaxation of the perfect supercell, and band edges in the primitive cell, in our DFT code (216 atoms): 36 s on one H200.", "r²SCAN in our DFT code: both charges' relaxations, the points of both curves, and the searches for lower electronic states (215 atoms): 4,242 s on 32 vCPUs (AMD EPYC 9755).", "r²SCAN relaxation of the perfect supercell, and band edges in the primitive cell, in our DFT code (216 atoms): 46 s on 32 vCPUs (AMD EPYC)."]}